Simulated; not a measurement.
{"formula": "K2CrF8", "space_group": "C2/m", "property": "a calculation that gave no result", "of": {"calculation": "magnetocrystalline anisotropy", "settings": {"functional": "r2SCAN", "self-consistent": false}}, "method": {"name": "magnetocrystalline anisotropy, for the crystal as relaxed in r²SCAN", "program": "dft"}, "notes": ["The remaining notes are on the crystal's structure and ground state.", "r²SCAN can choose the wrong magnetic order, or give one to a crystal that really has none."], "caution": "The crystal's structure or ground state is in some doubt; see the notes after the results.", "structure": {"cell": {"a": 10.805, "b": 7.804, "c": 4.895, "beta": 114.52}, "sites": [["K", "4i", 0.3282, 0, 0.6937], ["Cr", "2a", 0, 0, 0], ["F", "4i", 0.0974, 0, 0.7942], ["F", "4i", 0.4275, 0, 0.2936], ["F", "8j", 0.1089, 0.1608, 0.2397]], "relaxed_in": "r²SCAN", "starting_structure": "a calculated one from the Alexandria database"}, "ground_state": {"method": "r²SCAN", "program": "dft", "energy_above_hull_meV_per_atom": 32, "magnetic_order": "antiferromagnetic", "kind_of_order_is_decided_in_this_method": false}, "notes_on_the_results": {"notes": ["The anisotropy is not settled, since second variation comes out unstable, and self-consistent runs alone aren't made for an order of so low a symmetry. The finest k-mesh has 54 points, with a smearing of 0.05 eV. An unstable response may be the method's fault, or the calculated collinear order may be no minimum.", "The remaining notes are on the crystal's structure and ground state.", "The magnetic order is undecided, since the lowest states are too close to rank with confidence.", "Without a U, the gap in r²SCAN of a compound with moments on an open d shell can be several times too narrow."]}, "run_times": {"this_calculation": ["r²SCAN single point with force-theorem magnetic anisotropy, stopped by an error, 3 runs (22 atoms, 54 k-points, spin-polarised): 55 s to 1.9 min each on 16 vCPUs (Intel Xeon), summing to 4.0 min.", "r²SCAN single point (22 atoms, 54 k-points, spin-polarised): 19 s on 16 vCPUs (Intel Xeon).", "pymatgen, Ewald sums of magnetic dipoles: 1 s on 4 vCPUs (AMD EPYC).", "Together these used 69 vCPU-minutes."]}}